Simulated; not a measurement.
{"formula": "C28H18N4O8Zn2", "space_group": "P-1", "property": "band gap", "method": {"name": "HSE06, without phonons or spin–orbit coupling, but for the values that name the coupling", "program": "dft"}, "notes": ["Coordinates of k are in the reciprocal axes of the conventional cell."], "caution": "The crystal's structure or ground state is in some doubt; see the notes after the results.", "structure": {"cell": {"a": 6.819, "b": 7.953, "c": 11.539, "alpha": 100.33, "beta": 96.25, "gamma": 97.45}, "sites": [["N", "2i", 0.1418, 0.394, 0.3458], ["N", "2i", 0.1293, 0.5855, 0.7683], ["H", "2i", 0.0732, 0.641, 0.3168], ["H", "2i", 0.0958, 0.1163, 0.33], ["H", "2i", 0.0717, 0.7348, 0.0709], ["H", "2i", 0.1356, 0.9965, 0.4838], ["H", "2i", 0.204, 0.6407, 0.5383], ["H", "2i", 0.244, 0.8571, 0.8132], ["H", "2i", 0.2852, 0.8494, 0.3144], ["H", "2i", 0.3345, -0.0061, 0.1056], ["H", "2i", 0.479, 0.2642, 0.3242], ["Zn", "2i", 0.342, 0.4881, 0.853], ["C", "2i", 0.0336, 0.5026, 0.2994], ["C", "2i", 0.0414, 0.2276, 0.3054], ["C", "2i", 0.0413, 0.8518, 0.0413], ["C", "2i", 0.1269, 0.7574, 0.7646], ["C", "2i", 0.1467, 0.144, 0.0187], ["C", "2i", 0.1876, -0.0045, 0.0597], ["C", "2i", 0.3008, 0.3009, 0.0432], ["C", "2i", 0.2953, 0.998, 0.4908], ["C", "2i", 0.324, 0.4463, 0.4243], ["C", "2i", 0.3342, 0.5799, 0.5217], ["C", "2i", 0.3262, 0.1899, 0.6911], ["C", "2i", 0.3784, 0.9151, 0.3961], ["C", "2i", 0.416, 0.0848, 0.5951], ["C", "2i", 0.4885, 0.3656, 0.4019], ["O", "2i", 0.1429, 0.1718, 0.6907], ["O", "2i", 0.2643, 0.4319, 1.0012], ["O", "2i", 0.4614, 0.2976, 0.1084], ["O", "2i", 0.4536, 0.301, 0.7674]], "relaxed_in": "r²SCAN+rVV10", "starting_structure": "a measured one from the Crystallography Open Database"}, "values": {"band_gap_eV": 4.03, "gap_type": "direct", "valence_top_at": "zone-boundary point k = (0.5, 0, −0.5)", "conduction_bottom_at": "zone-boundary point k = (0.5, 0, −0.5)", "least_direct_gap_eV": 4.03, "band_gap_with_spin_orbit_eV": 4.03}, "ground_state": {"method": "r²SCAN+rVV10", "program": "dft", "energy_above_hull_meV_per_atom": 201, "band_gap_eV": 3.23, "magnetic_order": "none"}, "notes_on_the_results": {"notes": ["Spin–orbit coupling doesn't change the gap in r²SCAN on this structure, and so is taken not to change HSE06's.", "The remaining notes are on the crystal's structure and ground state.", "Its volume ends 5% smaller than in the measured structure from which it began."], "on_the_method": {"known_error": "In our tests on crystals other than halides to which it gave 4 to 6 eV, HSE06 missed 14 measured band gaps by 0.4 eV on average, nearly always too narrow, and 28 edges of absorption by as much, either way."}}, "run_times": {"this_property": ["HSE06 single point with band energies (60 atoms, 12 k-points, bands at 7 k-points): 44 s on 32 vCPUs (AMD EPYC).", "r²SCAN single point, 2 runs (60 atoms): 10 s (18 k-points) and 23 s (72 k-points) on 16 vCPUs (AMD EPYC).", "r²SCAN single point with band energies, 3 runs (60 atoms, 18 k-points): from 14 s (bands at 15 k-points) to 30 s (bands at 95 k-points) on 16 vCPUs (AMD EPYC), summing to 66 s.", "r²SCAN+SOC single point with band energies (60 atoms, 18 k-points, with a search for the band edges over many further k-points): 38 s on 16 vCPUs (AMD EPYC).", "Together these used 60 vCPU-minutes.", "Of these, the runs added for a study of the band edges with spin–orbit coupling (methods run: r²SCAN, r²SCAN+SOC) used 37 vCPU-minutes.", "A calculation may also rest on runs that weren't added for it."]}}